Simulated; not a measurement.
{"formula": "SrZrO3", "space_group": "Pnma", "property": "the gap in a hybrid made for molecules, with unscreened exchange at long range", "method": {"name": "a long-range corrected hybrid, starting from the crystal as relaxed in r²SCAN", "program": "dft", "settings": {"hybrid": "LC-wPBE"}, "run_in": "LC-ωPBE", "as_run": ["The DFT code calculated the crystal as relaxed in r²SCAN, with no atom moved, in LC-ωPBE, which has no exact exchange at short range and 100% at long range, on PBE."], "in_general": "CAM-B3LYP (Yanai et al., 2004) and LC-ωPBE (Vydrov and Scuseria, 2006) lack a crystal's screening. Spin–orbit coupling and zero-point motion are left out. Allowing for those, in our tests CAM-B3LYP's gaps were 1 to 3 eV too wide in semiconductors and main-group oxides, and LC-ωPBE's 4 to 5, reaching 5 and 7 with partly filled d shells. CAM-B3LYP was within about 1 eV in alkali halides and alkaline-earth fluorides. The DFT code gives the levels and the moments. Our own scripts find the band edges, taking levels between the k-mesh's points from a like hybrid of shorter range."}, "notes": ["The DFT code calculated the crystal as relaxed in r²SCAN, with no atom moved, in LC-ωPBE, which has no exact exchange at short range and 100% at long range, on PBE."], "structure": {"cell": {"a": 5.839, "b": 8.209, "c": 5.794}, "sites": [["Sr", "4c", 0.0303, 0.25, 0.4933], ["Zr", "4a", 0, 0, 0], ["O", "4c", 0.4814, 0.25, 0.5744], ["O", "8d", 0.2147, 0.5393, 0.7145]], "relaxed_in": "r²SCAN", "starting_structure": "a measured one from the Crystallography Open Database"}, "values": {"band_gap_by_LC-ωPBE_in_eV": 10.88}, "notes_on_the_results": {"notes": ["Band gap (LC-ωPBE): 10.88 eV, indirect, from a point near k = (0, 0.08, 0.12) to Γ. At their nearest, the two edges' k-points lie 0.15 Å⁻¹ apart. The least direct gap is 10.91 eV, at Γ. r²SCAN's own gap is 4.29 eV, and its least direct gap is 4.31 eV. Here k is in the reciprocal axes of the conventional cell."]}, "run_times": {"this_calculation": ["LC-ωPBE single point (20 atoms, 24 k-points): 63 s on 16 vCPUs (AMD EPYC).", "The DFT code, double-range-separated hybrid single point with band energies (20 atoms, 24 k-points, bands at 7 k-points): 3.0 min on 16 vCPUs (AMD EPYC).", "Together these used 65 vCPU-minutes."]}}